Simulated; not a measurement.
{"step": "Si2H6* → 2 SiH3*", "face": "MnP-type RhSi(011)", "about": "Part of a network of reactions for the thermal atomic layer deposition of RhSi on itself. The slab was cut from the crystal at rev-vdW-DF2's lattice (a = 5.570, b = 3.107, c = 6.393 Å), and is 7.0 Å thick, with its lowest 50% of atoms held and Si outermost. In rev-vdW-DF2 it had the lowest surface energy of 38 endings of 9 low-index faces that aren't polar, each in its smallest cell, at chemical potentials midway between those of the film's equilibria with its two neighbouring solids. In rev-vdW-DF2's tests of this slab with Cl, CO and an adatom, a finer k-mesh than the energies' moved an energy of adsorption by up to 0.02 eV (1.2%), and more held layers by 0.05 eV (3.8%), where the percentages are of those energies' mean size. The film is taken to be this form of the crystal, though it may grow in another, or be amorphous.", "method": "Plane-wave PAW DFT in our DFT code. rev-vdW-DF2 made the structures and vibrations, from starts that learned potentials proposed, and r²SCAN+rVV10, optB88-vdW and RPBE are single points on those structures. optB88-vdW is close kin to rev-vdW-DF2, so their agreement shows little, and RPBE has no dispersion, so it binds large fragments too weakly. A star marks what is adsorbed. Each fragment is alone in its cell on a clean face, where a film that grows is crowded and rough. Energies are electronic, with no zero-point energy unless they say so. The slab is Rh48Si48, with its lowest 48 atoms held, in a cell of 1.58 nm² by 22.5 Å, with a dipole correction. Its k-mesh is 2×2 shifted for structures and 2×2 shifted for energies, which are extrapolated from a Gaussian smearing of 0.2 eV. Each energy had a search for lower electronic states. rev-vdW-DF2's also tested for a magnet, and the other methods have spin only where it found one. Wavenumbers are with the slab held still, so by the reduced mass the stretch of a bond to one of its atoms is too low, by up to about half where that atom is much the lighter. Reactants and products are each at their lowest found, and apart, from runs that aren't among those timed here. For a metal complex that any cycle doses, a whole silane, H2, O2, O3 and N2O, that is only among the forms in which it lands from the gas. Free molecules and solids were relaxed in rev-vdW-DF2 too, in cells and meshes of their own, and each method has one cutoff for them and the slab. Atoms count as bonded within 1.22 times the sum of their covalent radii plus 0.1 Å, and hollows of different stacking aren't told apart.", "search": "The learned potential PET-MAD began 54 scans and 120 guesses with the bonds half made, and refined the lowest, which it also tried at 72 other places. Another learned potential climbed from 32 copies of the lowest tops. A second search began from a low pose of Si2H6* that DFT had relaxed. DFT tried 2 of the lowest paths, and a lower one may exist. Moves between sites and conformers are taken to be faster than the step. One calculator jumped between all these structures, which is the likely cause of any warning on its trajectory's energy. This is a second and harder search, whose top is given in place of the first one's.", "known_errors": ["Against 15 barriers of small molecules on Ru, Rh, Ir and NiAl, derived from measurements (three are those of functionals that match molecular beams, one of them RPBE), the mean absolute error was 0.41 eV (46% of the mean size) in rev-vdW-DF2, 0.50 (55%) in r²SCAN+rVV10, 0.35 (39%) in optB88-vdW and 0.16 (18%) in RPBE. On average rev-vdW-DF2 put the 7 from the gas 0.56 eV (77%) too low, the 5 splittings on the surface 0.29 eV (31%) too low and the 3 recombinations 0.28 eV (22%) too high. In rev-vdW-DF2, 29 differences between them of over 0.2 eV (0.87 on average) were 58% off, and 86% had the right sign. So rev-vdW-DF2 missed our pass mark (0.2 eV and 25%, with differences under 50% off and 85% right in sign). RPBE met it. Trends between faces are barely tested. No measured case had a halogen, a precursor or a large ligand, or was on Mo or a silicide.", "A random 162 steps were searched again on PET-MAD alone, about three times as hard and from another seed. In rev-vdW-DF2 its top was over 0.1 eV lower (about 14% of a typical barrier) in 24, and that much higher in 11. Only 10 of the lower ones were converged saddles that lead to the products, and those were at most 0.5 eV lower.", "As a test of the program alone, VASP made r²SCAN+rVV10 single points on the same structures for 1099 steps of smaller fragments without spin. Its barriers differed from our DFT code's by a mean 0.004 eV (0.6% of their mean size), and by at most 0.03."], "outcome": "The top is a saddle that was converged on DFT's forces, with a negative curvature along its mode. DFT relaxations from its two sides gave the structures before and after it. Those could stop at 0.05 eV/Å, so either may be a shelf and no true minimum.", "top_above_the_reactants_eV": {"rev-vdW-DF2": 0.29, "r²SCAN+rVV10": 0.34, "optB88-vdW": 0.22, "RPBE": 0.27, "range": "0.12 eV, 43% of their mean size (0.12 eV without RPBE)"}, "top_above_the_free_molecule_eV": {"rev-vdW-DF2": -1.0, "r²SCAN+rVV10": -1.12, "optB88-vdW": -0.87, "RPBE": 0.03, "range": "1.15 eV, 152% of their mean size (0.25 eV without RPBE)", "signs": "too near zero to tell"}, "rates": {"about": "By transition-state theory, at kT/h over the highest in free energy of the top and the two sides, with no tunnelling, diffusion or count of equivalent paths. Where two fragments meet, a constant is per site, and is to be multiplied by both coverages. The adsorbate's atoms vibrate harmonically on a rigid slab, with imaginary modes and those under 50 cm⁻¹ raised to that, which understates the entropy of what is loosely bound.", "°C": [200, 300, 400], "forward": {"rev-vdW-DF2_zero_point_change_to_the_top_eV": -0.01, "rev-vdW-DF2_prefactor_over_the_top_at_300_°C_per_s": "1.2e+13", "log10_rate_constant_per_s": {"rev-vdW-DF2": [10.1, 10.7, 11.1], "r²SCAN+rVV10": [9.6, 10.3, 10.7], "optB88-vdW": [10.8, 11.3, 11.6], "RPBE": [10.3, 10.9, 11.2], "range": [1.2, 1.0, 0.9], "range_without_RPBE": [1.2, 1.0, 0.9]}}, "backward": {"rev-vdW-DF2_zero_point_change_to_the_top_eV": -0.01, "rev-vdW-DF2_prefactor_over_the_top_at_300_°C_per_s": "5.3e+12", "log10_rate_constant_per_s": {"rev-vdW-DF2": [-2.1, 0.5, 2.3], "r²SCAN+rVV10": [-3.5, -0.6, 1.4], "optB88-vdW": [-1.3, 1.1, 2.9], "RPBE": [-1.4, 1.1, 2.9], "range": [2.2, 1.7, 1.5], "range_without_RPBE": [2.2, 1.7, 1.5]}}, "from_the_gas": {"about": "Of an ideal gas that is trapped at every collision, and then either leaves or takes this step, on 15 sites a nm².", "collisions_per_site_and_s_at_10_Pa": [10000.0, 9300.0, 8600.0], "log10_chance_per_collision": {"rev-vdW-DF2": [0.0, 0.0, 0.0], "r²SCAN+rVV10": [0.0, 0.0, 0.0], "optB88-vdW": [0.0, 0.0, 0.0], "RPBE": [-5.4, -5.3, -5.1], "range": [5.4, 5.3, 5.1], "range_without_RPBE": [0.0, 0.0, 0.0]}}}, "in_rev-vdW-DF2": {"apart": {"Si2H6*": "Si to 2 Rh and 1 Si (×2); H to 1 Rh (×2)", "SiH3*": "Si to 2 Rh; H to 1 Rh"}, "along_the_path": {"before": {"eV_against_the_top_on_the_structures_mesh": -0.3, "parting_Si1–Si5_Å": 2.82, "bonded": "Si to 2 Rh and 1 Si (×2); H to 1 Rh (×2)"}, "top": {"eV_against_the_top_on_the_structures_mesh": 0.0, "parting_Si1–Si5_Å": 3.09, "bonded": "Si to 2 Rh and 1 Si (×2); H to 1 Rh"}, "after": {"eV_against_the_top_on_the_structures_mesh": -1.29, "parting_Si1–Si5_Å": 4.02, "bonded": "Si to 2 Rh; H to 1 Rh (×2); Si to 2 Rh and 1 Si"}}, "at_the_top": {"bonds_to_the_slab_Å": {"Si1–Rh(s)": [2.5, 2.79], "Si1–Si(s)": [2.9], "Si5–Rh(s)": [2.39, 2.52], "Si5–Si(s)": [2.88], "H7–Rh(s)": [1.8]}, "own_bonds_Å": {"Si1–H2": 1.49, "Si1–H3": 1.52, "Si1–H4": 1.5, "Si5–H6": 1.51, "Si5–H7": 1.64, "Si5–H8": 1.5}, "bader_charge_e": 0.31, "bader_charges_e": {"Si1": 1.99, "H2": -0.65, "H3": -0.6, "H4": -0.65, "Si5": 1.98, "H6": -0.65, "H7": -0.49, "H8": -0.63}, "work_function_eV": {"clean": 4.84, "with_it": 4.78}, "d_band_centre_of_the_bonded_atoms_when_clean_eV": -2.06, "largest_move_of_a_slab_atom_Å": 0.59, "wavenumbers_cm-1": "293i 107 151 181 228 263 281 344 402 491 540 583 689 798 871 898 936 1201 1437 1988 2051 2100 2120 2123"}}, "run_times": ["a search for a fragment's poses with the learned potential PET-MAD (104 atoms): 1,773 s on 16 vCPUs (AMD EPYC 9755).", "a search for a step's saddles with the learned potential PET-MAD, 2 runs (104 atoms): 2,059 to 3,111 s each on 16 vCPUs (Intel Xeon 6975P-C).", "rev-vdW-DF2 search for a saddle and its ends in our DFT code, with the learned potential PET-MAD choosing the steps, 3 runs (104 atoms): 1,204 to 1,531 s each on 16 vCPUs (AMD EPYC 9755).", "rev-vdW-DF2 relaxation of a slab in our DFT code (96 atoms): 34 s on 16 vCPUs (AMD EPYC).", "rev-vdW-DF2 single point on a slab in our DFT code, with a search for lower electronic states, 3 runs (96 to 104 atoms): 20 to 758 s each on 16 vCPUs (AMD EPYC, AMD EPYC 9755).", "r²SCAN+rVV10 single point on a slab in our DFT code, with a search for lower electronic states, 2 runs (96 to 104 atoms): 98 to 229 s each on 16 vCPUs (AMD EPYC, AMD EPYC 9755).", "optB88-vdW single point on a slab in our DFT code, with a search for lower electronic states, 2 runs (96 to 104 atoms): 34 to 53 s each on 16 vCPUs (AMD EPYC, AMD EPYC 9755).", "RPBE single point on a slab in our DFT code, with a search for lower electronic states, 2 runs (96 to 104 atoms): 19 to 40 s each on 16 vCPUs (AMD EPYC, AMD EPYC 9755).", "searches for saddles and their ends with a learned potential, and not DFT (104 atoms): 24 s on one shared H100.", "rev-vdW-DF2 force constants of an adsorbate by finite differences in our DFT code, 2 runs (104 atoms): 859 to 1,110 s each on 16 vCPUs (AMD EPYC 9755, Intel Xeon Platinum 8259CL)."]}